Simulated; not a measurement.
{"formula": "CuSO4", "space_group": "Pnma", "property": "the electronic and static permittivities, Born charges and optical vibrations at Γ", "method": {"name": "the dielectric response, starting from the crystal as relaxed in r²SCAN+D3", "program": "our DFT code", "run_in": "PBEsol+U", "as_run": ["Perturbation theory here doesn't take r²SCAN+D3 with spin, so the crystal was relaxed again in PBEsol+U, with a U of 7 eV on Cu. Its cell is then 1.5% larger, and its gap on the k-mesh is 1.71 eV."], "in_general": "Perturbation theory gives the electronic permittivity and Born charges, without dispersion corrections. Where it can't take the ground state's functional, the crystal is relaxed in another. Harmonic vibrations give the ions' part. Against measurements, r²SCAN's electronic permittivity was typically 5% off (HSE06's 2%), at worst 31% high or 66% low, and the top frequency 3%. Across 120 crystals, r²SCAN's static permittivity was typically 4% off below 20, and 21% above. Our DFT code gives the electrons' response and force constants. A repeat uses VASP. Our own scripts take slopes where VASP gives only forces or Berry phases, impose symmetry and sum rules, find the modes, and apply Gonze and Lee's formulas.", "caveats": ["In our tests on other crystals, without a U, PBEsol's electronic permittivity was typically 10% above measurement, and more at narrow gaps."]}, "notes": ["Our DFT code calculated the response to a field and the vibrations at Γ by perturbation theory in PBEsol+U, for the relaxed crystal, in its magnetic order."], "values": {"electronic_permittivity": 3.76, "static_permittivity": 8.6, "refractive_index": 1.939, "birefringence": 0.058, "lowest_optical_vibration_at_Γ_in_cm⁻¹": 62, "highest_vibration_at_Γ_without_the_longitudinal_shift_in_cm⁻¹": 1164, "highest_vibration_at_Γ_with_the_longitudinal_shift_in_cm⁻¹": 1249}, "structure": {"cell": {"a": 8.376, "b": 6.619, "c": 4.842}, "sites": [["Cu", "4a", 0, 0, 0], ["S", "4c", 0.184, 0.25, 0.4499], ["O", "4c", 0.1333, 0.25, 0.7366], ["O", "4c", 0.3663, 0.25, 0.4313], ["O", "8d", 0.1323, 0.0639, 0.3099]], "relaxed_in": "r²SCAN+D3", "starting_structure": "a measured one from the Crystallography Open Database"}, "notes_on_the_results": {"notes": ["Perturbation theory here doesn't take r²SCAN+D3 with spin, so the crystal was relaxed again in PBEsol+U, with a U of 7 eV on Cu. Its cell is then 1.5% larger, and its gap on the k-mesh is 1.71 eV. In our tests on other crystals, without a U, PBEsol's electronic permittivity was typically 10% above measurement, and more at narrow gaps.", "Electronic permittivity ε∞, with the ions held: 3.84 along a, 3.82 along b and 3.61 along c, with a mean of 3.76. Well below the gap and above the vibrations, the mean gives a refractive index of 1.939, and the birefringence is 0.058.", "Born charges in e, as means over directions: Cu +2.38 (principal values +2.04, +2.41 and +2.69), S +4.09 (principal values +3.72, +3.91 and +4.65), O1 −1.58 (principal values −2.65, −1.17 and −0.91), O2 −1.74 (principal values −3.03, −1.40 and −0.77), O3 −1.58 (principal values −2.99, −0.92 and −0.84).", "Static permittivity, with the ions free and the cell held: 9.12 along a, 8.87 along b and 7.95 along c, with a mean of 8.65. Of the 4.89 that the ions add to the mean, 0.70 comes from the vibration at 130 cm⁻¹ (kinetic energy 59% Cu and 35% O), 0.67 from that at 68 cm⁻¹ (91% Cu) and 0.60 from that at 148 cm⁻¹ (77% Cu and 20% O). The polar vibrations' mean frequency, weighted by what each adds and taken over inverse squares, is 132 cm⁻¹.", "Optical vibrations at Γ, without the longitudinal shift, run from 62 to 1164 cm⁻¹, and number 69. The lowest one's kinetic energy is 95% Cu, and the highest one's 55% O and 45% S. With the field that a long polar wave brings, the highest frequency in any direction is 1249 cm⁻¹."]}, "run_times": {"this_calculation": ["Our DFT code, PBEsol+U single point, 4 runs (24 atoms, spin-polarised): from 11 s (24 k-points, light settings) to 25 s (36 k-points) on 4 vCPUs (AMD EPYC), summing to 64 s.", "Our DFT code, PBEsol+U single point (24 atoms, 144 k-points, spin-polarised): 29 s on 16 vCPUs (Intel Xeon).", "Our DFT code, PBEsol+U search for the lowest filling of the orbitals, 2 runs (24 atoms, 12 k-points, spin-polarised, light settings): 7 to 34 s each on 4 vCPUs (AMD EPYC).", "Our DFT code, PBEsol+U relaxation (24 atoms, 36 k-points, spin-polarised, 7 steps): 56 s on 16 vCPUs (Intel Xeon).", "Our DFT code, PBEsol+U single point with band energies, 3 runs (24 atoms, 144 k-points, spin-polarised): from 32 s (bands at 27 k-points) to 47 s (bands at 96 k-points) on 16 vCPUs, summing to 1.9 min.", "Our DFT code, PBEsol+U DFPT Γ-point phonons, permittivity and Born charges with their ground state (24 atoms, 60 k-points, 240-point k-mesh for the field's response in a reduced basis, spin-polarised): 29 min on 16 vCPUs (AMD EPYC).", "Together these used 8.7 vCPU-hours."]}}